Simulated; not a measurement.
{"formula": "GeSbTe3", "space_group": "R-3", "property": "refractive index and optical absorption", "method": {"name": "r²SCAN+rVV10 by independent particles, moved to HSE06's gap, without excitons, local fields, phonons or spin–orbit coupling", "program": "dft", "known_error": "In our tests on 54 crystals with direct gaps over 1.2 eV, it missed the refractive index measured below the gap by 3% on average, while Abbe numbers were about a quarter too high, and absorption near the edge was often only half the measured."}, "notes": ["Local fields would lower the index and the absorption most for light polarised perpendicular to its layers. In our tests on four layered semiconductors, that index less the one within the layers was 0.2 to 0.6 too high, so a large birefringence may be half the real one, and a small one many times too small or of the wrong sign. If p, d or f levels of Sb and Te form a band edge, spin–orbit coupling mixes them, which can brighten a weak or forbidden transition, though not one that parity forbids, and can shrink the spread between polarisations.", "Coordinates of k are in the reciprocal axes of the conventional cell.", "The remaining notes are on the crystal's structure and ground state.", "The ground state's two gaps alone don't show whether spin–orbit coupling has inverted the bands.", "Without spin–orbit coupling, a narrow gap in r²SCAN+rVV10 of a compound of Sb, Te, Hg or Tl can be too wide as well as too narrow.", "With spin–orbit coupling a gap in r²SCAN+rVV10 is usually too narrow, unless the bands are inverted, so it needn't be nearer the real one than the gap without."], "caution": "Some of these results are doubtful; see the notes after them.", "structure": {"cell": {"a": 7.269, "c": 21.449}, "sites": [["Ge", "6c", 0, 0, 0.056], ["Sb", "6c", 0, 0, 0.3337], ["Te", "18f", 0.0024, 0.3421, 0.9079]], "relaxed_in": "r²SCAN+rVV10", "starting_structure": "a guess, made by putting other elements into another crystal's structure, and relaxing or resizing it with learned potentials"}, "values": {"refractive_index_at_long_wavelengths": 4.37, "electronic_permittivity": 19.1, "refractive_index_at_589_nm": 4.7, "refractive_index_at_589_nm_by_polarisation": {"across c": 4.78, "along c": 4.68}, "birefringence_at_long_wavelengths": 0.275, "birefringence_at_589_nm": 0.108, "abbe_number": null, "onset_of_direct_absorption_at_1_per_μm_eV": 0.85, "onset_above_band_gap_eV": 0.31, "onset_of_direct_absorption_at_10_per_μm_eV": 1.36, "direct_absorption_at_589_nm_per_μm": 54, "efficiency_of_an_ideal_solar_cell_0.5_μm_thick_by_direct_absorption_percent": 14.5}, "ground_state": {"method": "r²SCAN+rVV10", "program": "dft", "energy_above_hull_meV_per_atom": 0, "magnetic_order": "none"}, "notes_on_the_results": {"notes": ["Every transition is moved up by 0.19 eV, which makes the least direct gap 0.55 eV, as in HSE06. That is also its band gap, to within 0.02 eV.", "The transition across r²SCAN+rVV10's least direct gap, at the zone-boundary point k = (0, 0, 1.5), is weak: its Kane energy 2|p|²/m is 0.82 eV, as a mean over polarisations (0.00 across c and 2.4 along c). The first transition at that point whose mean Kane energy is 1 eV or more lies 0.91 eV higher.", "Some polarisation reaches 1 per μm at 0.63 eV, and at 0.91 eV all of them do, a spread of 0.28 eV. By axis, it is first reached at 0.91 eV across c and 0.63 eV along c.", "Up to 8 eV, the mean ε₂, smoothed, has peaks of 23 at 2.1 eV and 26 at 2.9 eV.", "Light of 589 nm lies above the direct gap, so the index there is the real part of a complex one, which we haven't tested and which can change fast with the wavelength. The mean index doesn't rise from 656 nm to 486, where it is 5.20 and 4.57, so it has no Abbe number.", "Sunlight (AM1.5G) offers 65.2 mA/cm² above the band gap of 0.54 eV, of which a film 500 nm thick on a mirror, with no reflection at its front, absorbs 56.8. With only the radiative loss of a perfect absorber with that gap, a film's efficiency would be 14.5%.", "Spin–orbit coupling, which is left out, narrows the least direct gap by 0.20 eV, and may move the onsets by as much. A solar cell's efficiency could be far from this one.", "Spin–orbit coupling may invert these bands, which would make this spectrum's edge false.", "The onsets share the error of HSE06's gap. In our tests on 27 semiconductors to which it gave under 1 eV, HSE06 missed the measured gap by 0.2 eV on average.", "The remaining notes are on the crystal's structure and ground state.", "An estimate puts this formula's other structure higher. It rests on a stored DFT result in the DFT code's r²SCAN+D4, shifted by a fit to the scale of the DFT code's r²SCAN+rVV10. Only the shift depends on a structure that a learned potential relaxed."]}, "run_times": {"this_property": ["HSE06 single point with band energies (10 atoms, 4×4×4 k-mesh, bands at 1 k-point): 70 s on 16 vCPUs (AMD EPYC).", "r²SCAN+rVV10 single point with independent-particle optics, 2 runs (10 atoms, 100 k-points): 29 s (1 k-point for the optics, 14 empty bands) and 9.3 min (57 empty bands) on 4 vCPUs (AMD EPYC).", "Together these used 58 vCPU-minutes."]}}